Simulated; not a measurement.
{"formula": "CoNi3", "space_group": "I4/mmm", "property": "electric field gradients and quadrupole couplings", "method": {"name": "r²SCAN", "program": "our DFT code", "known_error": "In our tests on 74 crystals, none a known magnet or with a U, 83 quadrupole couplings lay typically 10% from the measured ones, but small ones can be far off, and in four salts with nearly degenerate d orbitals Fe's Mössbauer splittings were mostly 1.6 to 3 times too large."}, "notes": ["The gradients are for atoms at rest. Vzz is the tensor's principal value of largest size. A coupling is the size of eQVzz/h, for the isotope's tabulated quadrupole moment Q (Stone, IAEA, INDC(NDS)-0833, 2021). A site's number counts its element's sites in the structure's order.", "The gradients are those of the magnetic state, whose order, uneven filling of the orbitals or slight distortion can give a site a gradient or an asymmetry that the structure's symmetry forbids. Where it makes a site's atoms differ, the largest is given. An NQR line leaves out the hyperfine field of that order, which would split it.", "The remaining notes are on the crystal's structure and ground state.", "r²SCAN puts the magnetic metals Cr, Fe and Co too low in energy beside many of their compounds, so one that has been made can seem unstable, most of all where that element is among its competing phases.", "r²SCAN can give a metal moments that are too large, or that the real one lacks, and can choose the wrong order."], "caution": "Some of these results are doubtful; see the notes after them.", "values": {"sites": {"Co": {"Vzz_1e21_V_per_m2": -2.2, "asymmetry": 0.0, "Vzz_axis": "along c", "isotope": "59Co", "quadrupole_coupling_size_MHz": 22.3, "highest_NQR_line_MHz": 4.78}, "Ni1": {"Vzz_1e21_V_per_m2": -2.0, "asymmetry": 0.49, "isotope": "61Ni", "quadrupole_coupling_size_MHz": 7.85, "highest_NQR_line_MHz": 4.08}, "Ni2": {"Vzz_1e21_V_per_m2": -0.9, "asymmetry": 0.0, "isotope": "61Ni", "quadrupole_coupling_size_MHz": 3.53, "highest_NQR_line_MHz": 1.76}, "Ni3": {"Vzz_1e21_V_per_m2": 0.27, "asymmetry": 0.0, "isotope": "61Ni", "quadrupole_coupling_size_MHz": 1.06, "highest_NQR_line_MHz": 0.53}}}, "structure": {"cell": {"a": 3.464, "c": 14.118}, "sites": [["Co", "4e", 0, 0, 0.1269], ["Ni", "4c", 0, 0.5, 0], ["Ni", "4d", 0, 0.5, 0.25], ["Ni", "4e", 0, 0, 0.3768]], "relaxed_in": "r²SCAN", "starting_structure": "a calculated one from the Alexandria database"}, "ground_state": {"method": "r²SCAN", "program": "our DFT code", "energy_above_hull_meV_per_atom": 22, "magnetic_order": "ferromagnetic"}, "notes_on_the_results": {"notes": ["By Löwdin's projections, Co's d orbitals hold 7.73 electrons, and dxy + dx²−y² − (dxz + dyz)/2 − dz² is −0.07, with z along the axis of Vzz. These counts move charge from anions to cations, so they compare only between sites with like neighbours, and to about 0.03 electron. A positive imbalance makes Vzz more positive, but uneven p orbitals, which aren't counted, often outweigh it.", "The gradient at Ni1, Ni2 and Ni3 is less sure than the known error says. In our repeats of gradients over 0.3 × 10²¹ V/m² that passed our other checks, our DFT code's and VASP's sizes differed by over a quarter at 17 of 48 sites of Ni and 12 of 44 of Ir, against 4% of all others.", "At Ni1, Ni2 and Ni3, a coarser mesh of k-points may change the gradient by up to a quarter, or by 0.04 × 10²¹ V/m² where it is small.", "The remaining notes are on the crystal's structure and ground state.", "Another structure of this formula, one built by analogy with a form of CoPt₃, in space group R-3m, lies 6 meV per atom below the crystal."]}, "run_times": {"this_property": ["Our DFT code, r²SCAN single point with electric field gradients, 2 runs (8 atoms, spin-polarised): 42 s (2,352 k-points) and 58 s (4,608 k-points) on 16 vCPUs (AMD EPYC).", "Our DFT code, r²SCAN single point (8 atoms, 1,125 k-points, spin-polarised): 3.4 min on 4 vCPUs (Intel Xeon).", "Together these used 40 vCPU-minutes."]}}